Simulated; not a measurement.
{"material": "amorphous Si₃₉La₃₁Zr₃₀ oxide", "nominal_atomic_percent": {"La": 10.9, "O": 64.85, "Si": 13.71, "Zr": 10.54}, "how_its_cells_were_made": "The learned potential PET-MAD-S 1.6 cooled 6 melts of about 100 atoms (starting temperature 3800 to 4400 K) at 84 to 97 K/ps, with its pressure corrected to DFT's, to 45% of their starting temperature, and then to 300 K in a few ps. VASP, in r²SCAN+rVV10 without spin, then relaxed each glass's atoms and volume at 0 K. Springs kept the hot anions from pairing. So fast a quench leaves more disorder than a real glass has, and the composition may really crystallise or unmix.", "cell": "Number 3 of 6. One cell's values scatter about the glass's.", "atoms_in_the_cell": {"La": 10, "O": 63, "Si": 13, "Zr": 11}, "structure": {"method": "A learned potential's quench, last relaxed in r²SCAN+rVV10 by our DFT code.", "cubic_cell_side_angstrom": 10.982, "positions_angstrom": {"La": [[2.8, 6.94, 7.6], [6.0, 8.7, 9.29], [2.91, 0.2, 4.13], [7.24, 4.74, 4.66], [8.75, 1.96, 7.58], [1.69, 6.15, 3.47], [9.87, 8.46, 8.94], [10.6, 2.57, 4.41], [5.97, 9.3, 2.53], [3.98, 3.21, 6.38]], "O": [[2.91, 7.37, 1.19], [8.91, 4.87, 1.32], [7.76, 8.66, 7.61], [4.33, 0.99, 5.62], [10.67, 2.92, 1.81], [8.24, 3.87, 8.57], [2.76, 2.47, 2.44], [1.33, 9.9, 5.65], [4.95, 1.57, 0.38], [7.26, 9.84, 4.57], [4.7, 6.93, 2.98], [3.41, 6.76, 5.3], [7.18, 6.13, 9.51], [1.87, 6.48, 9.83], [9.23, 3.89, 5.85], [8.44, 1.17, 4.83], [9.45, 7.15, 0.18], [2.58, 1.3, 10.3], [10.84, 0.51, 0.55], [4.85, 10.71, 9.0], [3.52, 4.2, 4.26], [8.15, 9.22, 10.76], [8.21, 3.03, 2.95], [6.24, 2.85, 5.51], [5.34, 4.27, 10.39], [1.82, 0.34, 7.78], [1.82, 2.2, 5.89], [9.63, 9.25, 1.92], [5.01, 2.22, 8.44], [3.37, 9.14, 7.14], [9.77, 9.2, 4.98], [5.38, 6.6, 0.45], [2.41, 10.87, 1.56], [6.88, 5.48, 6.89], [6.03, 7.46, 5.06], [4.78, 6.63, 8.94], [3.09, 4.1, 8.48], [0.41, 4.72, 4.56], [3.15, 8.86, 10.05], [3.54, 4.95, 1.75], [8.8, 6.57, 5.04], [9.59, 10.87, 9.11], [0.31, 6.05, 1.71], [7.55, 7.72, 2.06], [5.36, 9.71, 0.44], [0.94, 8.74, 7.96], [7.13, 0.88, 9.66], [1.98, 3.59, 10.89], [0.9, 5.44, 7.42], [7.79, 0.15, 1.94], [4.13, 9.14, 4.13], [9.24, 6.29, 7.83], [10.93, 0.3, 3.31], [0.52, 2.65, 8.31], [6.67, 0.56, 7.19], [10.52, 4.96, 10.29], [5.52, 0.7, 3.19], [1.05, 8.76, 3.38], [8.33, 2.31, 0.53], [0.55, 7.31, 5.45], [0.81, 8.62, 0.13], [5.43, 3.39, 2.59], [10.57, 1.15, 6.43]], "Si": [[5.91, 0.88, 8.59], [9.09, 3.28, 1.61], [0.97, 1.59, 7.15], [5.65, 5.77, 10.01], [4.19, 6.42, 1.52], [1.93, 9.8, 7.23], [2.15, 7.78, 10.74], [4.51, 7.6, 4.53], [8.64, 8.26, 1.06], [10.14, 5.73, 0.67], [0.38, 8.8, 4.88], [3.84, 3.67, 2.79], [7.88, 5.38, 8.15]], "Zr": [[1.39, 1.96, 0.91], [7.82, 8.17, 5.7], [10.35, 5.61, 6.08], [3.86, 2.99, 10.0], [1.06, 4.45, 9.17], [3.74, 10.69, 10.82], [8.98, 10.69, 3.64], [0.58, 9.89, 1.69], [6.3, 0.91, 5.17], [8.79, 0.32, 10.81], [6.41, 1.84, 1.72]]}}, "density": {"method": "The volume that VASP's r²SCAN+rVV10 gave after the learned potential's quench.", "known_error": "It was 4% from the measured density (root mean square) in 45 oxide glasses and dense films.", "g_per_cm3": 4.72}, "thermal_conductivity": {"method": "Calculated by the harmonic theory of Allen and Feldman, in r²SCAN+rVV10 without spin, by our plane-wave PAW DFT code. That relaxed the cell's atoms again at its volume, to 0.003 eV/Å, and found its force constants by perturbation theory, at 500 eV and Γ. They were interpolated to 4×4×4 wavevectors, with the long-ranged forces of the Born charges. A mode's diffusivity sums its couplings to the others by the heat flux, and we gave that sum's delta function a Gaussian's standard deviation of 1.2 meV, which is four spacings of the lower half of the modes. The modes have Bose–Einstein statistics, and the structure is frozen at every temperature. Anharmonicity, the long free paths of sound waves, any electrons' heat and a film's interfaces are left out.", "known_error": "It usually reads low, and it failed its check on films. For about 55 bulk oxide glasses at room temperature, it gave a median 0.8 of the measured value, and 0.65 to 1.1 for eight in ten. About a quarter of those were measured as diffusivities, which we multiplied by our own heat capacities. For 19 oxide and nitride films the median was 0.8 too, but that range was 0.5 to 1.6, and it predicted the changes between one laboratory's films no better than assuming none. In–Zn and In–Ga–Zn oxides read 0.45 to 0.75, and no oxide of Hf or Zr could be checked. Other temperatures are nearly unchecked, and the cold values can be much lower still, as Si₃N₄'s was at 100 K.", "cautions": ["Some of these results are doubtful; see the notes after them."], "at_300_k_w_per_m_k": 0.738, "along_x_y_and_z_at_300_k_w_per_m_k": [0.717, 0.771, 0.727], "by_temperature_w_per_m_k": {"100 K": 0.382, "150 K": 0.52, "200 K": 0.618, "250 K": 0.688, "300 K": 0.738, "400 K": 0.803, "500 K": 0.841, "600 K": 0.865}, "notes_on_the_results": {"cautions": ["In this cell, some interpolated modes away from Γ are imaginary, and are left out."]}}, "dielectric_response": {"method": "Perturbation theory in r²SCAN+rVV10 by our DFT code, on a shifted 2×2×2 mesh, with the ions' part from the harmonic modes at Γ. One soft mode can dominate that part in a cell.", "known_error": "These weren't themselves checked against measurements. In 356 oxide cells both constants were a median 2% above those of a method in VASP, whose static constant erred by about 25% against measured oxides. That one was 1.6 to 1.8 times too high for five of nine films with much La or Zr, and only 0.4 to 0.6 of the four highest measured constants, those of Nb₂O₅, SrTa₂O₆, LaLuO₃ and a bismuth borate.", "electronic_dielectric_constant": 3.61, "static_dielectric_constant": 17.1, "mean_born_charges_e": {"La": 4.1, "O": -2.21, "Si": 3.44, "Zr": 4.89}}, "run_times": ["r²SCAN+rVV10 relaxation, perturbation theory with a field and Allen–Feldman sums in our DFT code (97 atoms): 513 s on 16 vCPUs (AMD EPYC)."]}